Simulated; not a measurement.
{"formula": "Cs2Te2", "space_group": "Pbam", "property": "infrared spectrum", "method": {"name": "r²SCAN+rVV10, from the harmonic vibrations at Γ and the Born charges, with the response to a field in r²SCAN", "program": "our DFT code", "known_error": "In our tests of r²SCAN on 200 measured infrared and Raman lines of 41 crystals, half of the frequencies were within 1.6% and nine in ten within 7%, soft ones worst, but no intensity was compared with a measurement."}, "notes": ["Only a few kinds of bond are examined in naming a mode's motion, so it may also stretch others.", "The lines are at their harmonic, transverse frequencies. Stability away from Γ wasn't calculated. Intensities are areas, averaged over directions and for a mole of the formula as it's written. A relative one has the largest as 100, and is null where symmetry forbids the line. Brackets give the direction of the field that is absorbed. Only the main shares of the kinetic energy are given.", "The values leave out spin–orbit coupling.", "The remaining notes are on the crystal's structure and ground state.", "The gap in r²SCAN+rVV10 is typically 20 to 30% too narrow, by our tests."], "caution": "The crystal's structure or ground state is in some doubt; see the notes after the results.", "structure": {"cell": {"a": 6.075, "b": 11.538, "c": 4.993}, "sites": [["Cs", "4g", 0.1645, 0.1379, 0], ["Te", "4h", 0.1374, 0.4024, 0.5]], "relaxed_in": "r²SCAN+rVV10", "starting_structure": "a calculated one from the Materials Project"}, "values": {"infrared_active_lines": 7, "strongest_line_cm-1": 78, "its_intensity_km_per_mol": 54.8, "total_intensity_km_per_mol": 153, "highest_polar_longitudinal_frequency_cm-1": 99, "lines": [{"frequency_cm-1": 27, "symmetry": "B2u (∥ b)", "relative_intensity": 2, "raman_active": false, "kinetic_energy": "Te 68%, Cs 32%", "motion": "shifts Te₂ groups"}, {"frequency_cm-1": 36, "symmetry": "Au", "relative_intensity": null, "raman_active": false, "kinetic_energy": "Cs 64%, Te 36%"}, {"frequency_cm-1": 44, "symmetry": "B2g", "relative_intensity": null, "raman_active": true, "kinetic_energy": "Cs 76%, Te 24%"}, {"frequency_cm-1": 48, "symmetry": "B3g", "relative_intensity": null, "raman_active": true, "kinetic_energy": "Cs 100%"}, {"frequency_cm-1": 49, "symmetry": "Ag", "relative_intensity": null, "raman_active": true, "kinetic_energy": "Cs 70%, Te 30%"}, {"frequency_cm-1": 53, "symmetry": "B3u (∥ a)", "relative_intensity": 0, "raman_active": false, "kinetic_energy": "Te 85%", "motion": "shifts Te₂ groups"}, {"frequency_cm-1": 57, "symmetry": "B1g", "relative_intensity": null, "raman_active": true, "kinetic_energy": "Cs 54%, Te 46%"}, {"frequency_cm-1": 57, "symmetry": "B3u (∥ a)", "relative_intensity": 18, "raman_active": false, "kinetic_energy": "Cs 77%, Te 23%"}, {"frequency_cm-1": 63, "symmetry": "Ag", "relative_intensity": null, "raman_active": true, "kinetic_energy": "Cs 64%, Te 36%"}, {"frequency_cm-1": 63, "symmetry": "B2u (∥ b)", "relative_intensity": 49, "raman_active": false, "kinetic_energy": "Cs 55%, Te 45%"}, {"frequency_cm-1": 68, "symmetry": "Au", "relative_intensity": null, "raman_active": false, "kinetic_energy": "Te 64%, Cs 36%", "motion": "shifts Te₂ groups"}, {"frequency_cm-1": 69, "symmetry": "B3g", "relative_intensity": null, "raman_active": true, "kinetic_energy": "Te 100%", "motion": "turns Te₂ groups"}, {"frequency_cm-1": 72, "symmetry": "B1g", "relative_intensity": null, "raman_active": true, "kinetic_energy": "Cs 79%, Te 21%"}, {"frequency_cm-1": 73, "symmetry": "B2g", "relative_intensity": null, "raman_active": true, "kinetic_energy": "Te 76%, Cs 24%", "motion": "turns Te₂ groups"}, {"frequency_cm-1": 76, "symmetry": "B3u (∥ a)", "relative_intensity": 73, "raman_active": false, "kinetic_energy": "Cs 58%, Te 42%"}, {"frequency_cm-1": 78, "symmetry": "B2u (∥ b)", "relative_intensity": 37, "raman_active": false, "kinetic_energy": "Cs 62%, Te 38%"}, {"frequency_cm-1": 78, "symmetry": "B1u (∥ c)", "relative_intensity": 100, "raman_active": false, "kinetic_energy": "Te 51%, Cs 49%"}, {"frequency_cm-1": 82, "symmetry": "B1g", "relative_intensity": null, "raman_active": true, "kinetic_energy": "Cs 67%, Te 33%"}, {"frequency_cm-1": 83, "symmetry": "Ag", "relative_intensity": null, "raman_active": true, "kinetic_energy": "Cs 66%, Te 34%"}, {"frequency_cm-1": 171, "symmetry": "B1g", "relative_intensity": null, "raman_active": true, "kinetic_energy": "Te 100%", "motion": "stretches Te–Te"}, {"frequency_cm-1": 174, "symmetry": "Ag", "relative_intensity": null, "raman_active": true, "kinetic_energy": "Te 100%", "motion": "stretches Te–Te"}]}, "ground_state": {"method": "r²SCAN+rVV10", "program": "our DFT code", "energy_above_hull_meV_per_atom": 0, "magnetic_order": "none"}, "notes_on_the_results": {"notes": ["By symmetry, the optical modes are 4Ag + 4B1g + 2B2g + 2B3g, seen in Raman spectra alone; B1u + 3B2u + 3B3u, seen in infrared spectra alone; and 2Au, seen in neither.", "The Born charges, as means over directions and each element's atoms, are 1.27 for Cs and −1.27 for Te. A line's dipole needn't follow from the mean Born charges, since their principal values run from −1.66 to −0.81 for Te.", "The remaining notes are on the crystal's structure and ground state.", "Only estimates put some other structures of this formula higher, so one may still be lower. They rest on stored DFT results in our DFT code's r²SCAN and VASP's r²SCAN, shifted by a fit to the scale of our DFT code's r²SCAN+rVV10. Only the shift depends on structures that a learned potential relaxed."]}, "run_times": {"this_property": ["Our DFT code, r²SCAN+rVV10 finite-difference Γ-point phonons with their ground state (8 atoms, 64 k-points): 29 s on 16 vCPUs (AMD EPYC).", "Our DFT code, r²SCAN DFPT permittivity and Born charges with their ground state (8 atoms, 64 k-points, further k-points of its own for the field's response): 33 s on 16 vCPUs (AMD EPYC).", "Together these used 17 vCPU-minutes."]}}